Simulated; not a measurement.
{"formula": "Ca3Ni8Sn", "space_group": "R3m", "property": "electric field gradients and quadrupole couplings", "method": {"name": "r²SCAN", "program": "our DFT code", "known_error": "In our tests on 74 crystals, none a known magnet or with a U, 83 quadrupole couplings lay typically 10% from the measured ones, but small ones can be far off, and in four salts with nearly degenerate d orbitals Fe's Mössbauer splittings were mostly 1.6 to 3 times too large."}, "notes": ["The gradients are for atoms at rest. Vzz is the tensor's principal value of largest size. A coupling is the size of eQVzz/h, for the isotope's tabulated quadrupole moment Q (Stone, IAEA, INDC(NDS)-0833, 2021). A site's number counts its element's sites in the structure's order.", "Spin–orbit coupling is left out, which can move the gradients at and beside Sn. In our tests it moved some heavy elements' by next to nothing, and Bi's in Bi₂Se₃ by over half.", "The gradient at Ni1, Ni2, Ni3 and Ni4 is less sure than the known error says. In our repeats of gradients over 0.3 × 10²¹ V/m² that passed our other checks, our DFT code's and VASP's sizes differed by over a quarter at 17 of 48 sites of Ni and 12 of 44 of Ir, against 4% of all others.", "The gradients are those of the magnetic state, whose order, uneven filling of the orbitals or slight distortion can give a site a gradient or an asymmetry that the structure's symmetry forbids. Where it makes a site's atoms differ, the largest is given. An NQR line leaves out the hyperfine field of that order, which would split it."], "caution": "Some of these results are doubtful; see the notes after them.", "values": {"sites": {"Ca1": {"Vzz_1e21_V_per_m2": 1.1, "asymmetry": 0.0, "Vzz_axis": "along c (towards a neighbouring Ca)", "isotope": "43Ca", "quadrupole_coupling_size_MHz": 1.08, "highest_NQR_line_MHz": 0.232}, "Ca2": {"Vzz_1e21_V_per_m2": -0.56, "asymmetry": 0.0, "Vzz_axis": "along c (towards a neighbouring Ca)", "isotope": "43Ca", "quadrupole_coupling_size_MHz": 0.549, "highest_NQR_line_MHz": 0.118}, "Ca3": {"Vzz_1e21_V_per_m2": -1.41, "asymmetry": 0.0, "Vzz_axis": "along c (towards a neighbouring Sn)", "isotope": "43Ca", "quadrupole_coupling_size_MHz": 1.39, "highest_NQR_line_MHz": 0.298}, "Ni1": {"Vzz_1e21_V_per_m2": -1.75, "asymmetry": 0.0, "isotope": "61Ni", "quadrupole_coupling_size_MHz": 6.85, "highest_NQR_line_MHz": 3.43}, "Ni2": {"Vzz_1e21_V_per_m2": -4.05, "asymmetry": 0.0, "isotope": "61Ni", "quadrupole_coupling_size_MHz": 15.9, "highest_NQR_line_MHz": 7.94}, "Ni3": {"Vzz_1e21_V_per_m2": -3.44, "asymmetry": 0.13, "isotope": "61Ni", "quadrupole_coupling_size_MHz": 13.5, "highest_NQR_line_MHz": 6.77}, "Ni4": {"Vzz_1e21_V_per_m2": -2.84, "asymmetry": 0.09, "isotope": "61Ni", "quadrupole_coupling_size_MHz": 11.1, "highest_NQR_line_MHz": 5.56}, "Sn": {"Vzz_1e21_V_per_m2": 0.86, "asymmetry": 0.0}}}, "structure": {"cell": {"a": 4.979, "c": 24.462}, "sites": [["Ca", "3a", 0, 0, 0], ["Ca", "3a", 0, 0, 0.1258], ["Ca", "3a", 0, 0, 0.501], ["Ni", "3a", 0, 0, 0.3126], ["Ni", "3a", 0, 0, 0.8124], ["Ni", "9b", 0.165, 0.835, 0.8985], ["Ni", "9b", 0.1696, 0.8304, 0.3939], ["Sn", "3a", 0, 0, 0.6248]], "relaxed_in": "r²SCAN", "starting_structure": "a calculated one from the Alexandria database"}, "ground_state": {"method": "r²SCAN", "program": "our DFT code", "energy_above_hull_meV_per_atom": 93, "magnetic_order": "ferromagnetic", "kind_of_order_is_decided_in_this_method": false}, "notes_on_the_results": {"notes": ["At Ni1, Ni2, Ni3, Ni4 and Sn, a coarser mesh of k-points may change the gradient by up to a quarter, or by 0.04 × 10²¹ V/m² where it is small.", "The remaining notes are on the crystal's structure and ground state.", "The magnetic order is undecided, since the lowest states are too close to rank with confidence. DFT often gives a metal weak moments that the real one lacks, so this one's may not be real."]}, "run_times": {"this_property": ["Our DFT code, r²SCAN single point with electric field gradients, 2 runs (12 atoms, spin-polarised): 2.0 min (500 k-points) and 3.9 min (1,323 k-points) on 16 vCPUs (Intel Xeon)."]}}